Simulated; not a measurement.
{"formula": "SrAg2SiS4", "space_group": "I222", "property": "point defect", "of": {"defect": "La on Sr's site"}, "method": {"name": "HSE06 supercell at one k-point, with the atoms held where r²SCAN left them after a search in PBEsol, and corrected for its size", "program": "VASP 6.6.1, with our DFT code for the band gap and the permittivities, and pydefect 0.10.1 for the correction"}, "notes": ["Charges from +1 to −3 were calculated, in a supercell of 48 atoms whose images lie 10.2 Å apart. There, at one mean-value k-point, away from Γ, VASP relaxed 20 defect structures with PBEsol, and then, with r²SCAN, the best at each charge that the defect held. A relaxation stops, often at its first step in the second functional, once it is predicted to gain under 4 meV more in the first or 8 meV in the second, and that gain is counted. One that runs out of steps may have up to 50 meV left. The size correction (after Kumagai and Oba) uses a static permittivity of 10.4 to 14.7 by axis.", "VASP then ran HSE06 on five of the defect's structures and on the perfect cell, with the atoms held. Those are the states that were stable in r²SCAN or might become so, with any other spin that lay lowest in PBEsol but that neither of the two could hold, and the hybrid hasn't tested any other charge. The valence-band top is the perfect cell's highest level, moved by r²SCAN's step from its k-point to the true top, and the gap of 1.7 eV is HSE06's by our DFT code.", "This La has its usual valence at a charge of +1, so at −1 the last electrons may be trapped on the host's atoms beside it. Only the nearest neighbours are listed, so longer bonds may be left out.", "The remaining notes are on the crystal's structure and ground state.", "r²SCAN puts Cu's and Ag's filled d levels too high, so such a compound's gap is typically 0.6 to 1.1 eV too narrow, and can close."], "caution": "Some of these results are doubtful; see the notes after them.", "values": {"host_band_gap_eV": 1.71, "stable_charges": null, "transition_levels": [{"charges": "+1/-1", "above_valence_band_eV": null, "below_conduction_band_eV": null}]}, "structure": {"cell": {"a": 6.747, "b": 6.841, "c": 7.626}, "sites": [["Ag", "4i", 0, 0, 0.2966], ["Sr", "2b", 0.5, 0, 0], ["Si", "2d", 0, 0.5, 0], ["S", "8k", 0.1827, 0.3164, 0.8422]], "relaxed_in": "r²SCAN", "starting_structure": "a calculated one, made by putting other elements into a structure from the Materials Project or the Crystallography Open Database and relaxing it with the learned potential PET-OMat"}, "ground_state": {"method": "r²SCAN", "program": "our DFT code", "energy_above_hull_meV_per_atom": 0, "magnetic_order": "none"}, "notes_on_the_results": {"notes": ["The study in r²SCAN has these doubts. At a charge of 0 the electron settles on La, whose empty 4f levels r²SCAN puts too low, so that charge's energy and levels aren't settled. Whether a charge more negative than 0 is stable isn't known, since that turns on an energy that this method can't give. The hybrid ran only on its structures, so a level beside a charge of 0 isn't settled here either.", "As the Fermi level rises through the gap, the defect's charge seems to go from +1 to −1. (+1/−1) isn't settled: at a charge of 0, the study in r²SCAN, with self-interaction taken out, traps its electron, and the hybrid binds it less than that study does, and by under 0.6 eV if at all, on a structure from that study. Whatever that state's energy, the charges +1 and −1 cross 1.46 eV above the valence-band top and 0.25 eV below the conduction-band bottom, so the donor level is at least that deep. The charge of −1 may not be stable at all, since the state at a charge of 0 may lie lower.", "Counting from the valence-band top, the study from r²SCAN's energies, in the same gap, has (+1/0) at 1.14 eV; (0/−1) unsettled at 1.66 eV. That study's energy at a charge of 0 isn't plain r²SCAN's, whose self-interaction tends to spread a carrier. The trapped electron's energy is taken from its orbital, as calculated in the same structure without that carrier. Not all of that study's levels are settled.", "At a charge of +1, it has 8 S at 3.02 to 3.21 Å, 4 Ag at 3.74 to 3.85 Å and 2 Si at 3.76 Å, where Sr had 8 S at 3.15 to 3.27 Å, 4 Ag at 3.76 Å and 2 Si at 3.81 Å. At a charge of −1, it has 6 S at 2.99 to 3.17 Å, 6 Ag at 3.19 to 3.90 Å and 2 Si at 3.77 Å, where Sr had 8 S at 3.15 to 3.27 Å, 4 Ag at 3.76 Å and 2 Si at 3.81 Å (of which 2 S are now 3.89 to 3.92 Å away), and lies 0.7 Å off the site, and 2 Ag atoms have moved 0.9 to 1.0 Å off their sites.", "With self-interaction taken out, the study in r²SCAN traps an electron 0.56 eV from the conduction-band bottom, at a charge of 0. Methods can differ by half an eV or more on such a carrier, even on one structure.", "At a charge of −3 at least one starting structure didn't settle, or rearranged the whole cell, and is left out. Where La has a partly filled d or f shell, its levels are less sure, since its structures and spins come from semilocal functionals, and a hybrid too can misplace such a shell.", "These further numbers aren't settled. A state at a charge of 0 isn't counted, since a carrier is bound less than in r²SCAN with its self-interaction taken out. If it is counted, then by HSE06's own states, at +1, 0, −1 and −2, the metastable (+1/0) lies 0.25 eV below the conduction-band bottom."], "on_the_method": {"known_error": "Twenty donors' levels were 0.13 eV from measured ones on average, but the eight deeper than 0.1 eV were 0.3 off and the worst 1.2."}}, "run_times": {"this_property": ["Our DFT code, r²SCAN single point (8 atoms, 4×4×4 k-mesh): 5 s on 4 vCPUs (AMD EPYC).", "Our DFT code, HSE06 single point (8 atoms, 96 k-points): 4.3 min on 16 vCPUs (AMD EPYC).", "Our DFT code, r²SCAN single point with band energies (8 atoms, 108 k-points, bands at 4 k-points): 11 s on 4 vCPUs (AMD EPYC).", "Our DFT code, r²SCAN DFPT Γ-point phonons, permittivity and Born charges with their ground state (8 atoms, 96 k-points, further k-points of its own for the field's response): 96 s on 4 vCPUs (Intel Xeon Platinum 8488C).", "pydefect, finite-size charge corrections, 32 runs: 2 to 5 s each on 4 vCPUs (AMD EPYC), summing to 85 s.", "Its runs, timed or not, include those on the perfect crystal, and the semilocal search for the defect's structures."]}}